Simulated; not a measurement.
{"formula": "BaRh2Cu3", "space_group": "Cmcm", "property": "Bader charges", "method": {"name": "r²SCAN, with Bader's analysis of the density", "program": "our DFT code", "known_error": "In our tests on over 100 crystals, our DFT code's and VASP's mean charges of an element differed by 0.01 e in the median, and by about 0.3 e at most, in perchlorates, where our DFT code's match a calculation with all the electrons."}, "notes": ["Sites are numbered by element in the order of the structure's list, and are given only where an element's atoms differ by 0.05 e or more.", "A Bader charge is not an oxidation state: in a salt it's usually smaller, and in an alloy it also counts how the atoms share the space.", "Our own script averages the atoms' charges, and gives any maximum of the density on a bond between two like atoms of a non-metal or metalloid to those atoms.", "Electrons between the atoms, as in an electride, count as an atom's unless the density has a maximum there."], "caution": "The crystal's structure or ground state is in some doubt; see the notes after the results.", "values": {"mean_charges_e": {"Ba": 1.27, "Rh": -0.54, "Cu": -0.06}, "charges_of_unlike_sites_e": {"Cu1": -0.02, "Cu2": -0.08}, "mean_basin_volumes_Å3": {"Ba": 25.8, "Rh": 19.3, "Cu": 15.0}}, "structure": {"cell": {"a": 10.255, "b": 8.309, "c": 5.143}, "sites": [["Ba", "4c", 0, 0.1793, 0.25], ["Rh", "8e", 0.2937, 0, 0], ["Cu", "4c", 0, 0.5739, 0.25], ["Cu", "8g", 0.2028, 0.7635, 0.25]], "relaxed_in": "r²SCAN", "starting_structure": "a calculated one from the Alexandria database"}, "ground_state": {"method": "r²SCAN", "program": "our DFT code", "energy_above_hull_meV_per_atom": 38, "magnetic_order": "antiferromagnetic"}, "notes_on_the_results": {"notes": ["The remaining notes are on the crystal's structure and ground state.", "DFT often gives a metal weak moments that the real one lacks, so this one's may not be real.", "The ground state leaves out spin–orbit coupling, which is strong on Rh, and can change or remove the moments, and with them the order and any gap."]}, "run_times": {"this_property": ["Our DFT code, r²SCAN single point with Bader charges (12 atoms, 448 k-points, spin-polarised): 2.0 min on 16 vCPUs (AMD EPYC)."]}}